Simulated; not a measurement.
{"formula": "Mg8Au2Sn", "space_group": "Cm", "property": "Mössbauer parameters", "of": {"nucleus": "197Au"}, "method": {"name": "r²SCAN", "program": "dft", "known_error": "Those of linear gold(I) were 11 to 38% too small, and those of square-planar gold(III) up to 1.9 mm/s off, most of all where the measured one is near zero."}, "notes": ["Spin–orbit coupling is left out, which can move the gradients at and beside Au and Sn. In our tests it moved some heavy elements' by next to nothing, and Bi's in Bi₂Se₃ by over half.", "The line was fitted to shifts from −1.47 to +2.45 mm/s, so one outside that range may be further off.", "The remaining notes are on the crystal's structure and ground state.", "The crystal's structure is within 0.1 Å of space group Imm2."], "caution": "Some of these results are doubtful; see the notes after them.", "structure": {"cell": {"a": 15.763, "b": 4.656, "c": 6.856, "beta": 115.48}, "sites": [["Mg", "2a", 0, 0, 0], ["Mg", "2a", 0.0425, 0, 0.5971], ["Mg", "2a", 0.2087, 0, 0.0834], ["Mg", "2a", 0.3732, 0, 0.9272], ["Mg", "2a", 0.4168, 0, 0.4111], ["Mg", "2a", 0.5921, 0, 0.2825], ["Mg", "2a", 0.7069, 0, 0.7947], ["Mg", "2a", 0.8281, 0, 0.5254], ["Au", "2a", 0.5445, 0, 0.8467], ["Au", "2a", 0.8679, 0, 0.1709], ["Sn", "2a", 0.2083, 0, 0.5037]], "relaxed_in": "r²SCAN", "starting_structure": "a calculated one from the Alexandria database"}, "values": {"sites": {"Au1": {"isomer_shift_mm_per_s": null, "quadrupole_splitting_mm_per_s": 0.86, "Vzz_1e21_V_per_m2": 7.61, "asymmetry": 0.63, "Vzz_axis": "at 43° to its shortest bond (to Mg)"}, "Au2": {"isomer_shift_mm_per_s": null, "quadrupole_splitting_mm_per_s": 0.86, "Vzz_1e21_V_per_m2": 7.83, "asymmetry": 0.48, "Vzz_axis": "at 46° to its shortest bond (to Mg)"}}}, "ground_state": {"method": "r²SCAN", "program": "dft", "energy_above_hull_meV_per_atom": 74, "magnetic_order": "none"}, "notes_on_the_results": {"notes": ["The parameters are for atoms at rest. Velocities are for the γ ray of 77.3 keV. The splitting has the sign of eQVzz, for the ground level's tabulated quadrupole moment Q of +547 mb (Stone, IAEA, INDC(NDS)-0833, 2021). A site's number counts its element's sites in the structure's order.", "At Au1 the isomer shift comes out as +4.95 mm/s.", "At Au1, a coarser mesh of k-points changes the quadrupole splitting by 0.08 mm/s.", "At Au2 the isomer shift comes out as +4.94 mm/s.", "At Au2, a coarser mesh of k-points changes the quadrupole splitting by 0.07 mm/s.", "By Löwdin's projections in the DFT code, Au1's d orbitals hold 9.81 electrons, and dxy + dx²−y² − (dxz + dyz)/2 − dz² is −0.02, with z along the axis of Vzz; Au2's d orbitals hold 9.81 electrons, and dxy + dx²−y² − (dxz + dyz)/2 − dz² is −0.02, with z along the axis of Vzz. These counts move charge from anions to cations, so they compare only between sites with like neighbours, and to about 0.03 electron. A positive imbalance makes Vzz more positive, but uneven p orbitals, which aren't counted, often outweigh it.", "The isomer shift is against a source in Pt, from the density at the nucleus by a straight line that is fitted to the measured shifts of 12 sites. It misses those by nearly a fifth of their range, so the shift isn't given as a value.", "The remaining notes are on the crystal's structure and ground state.", "The crystal's relaxation began in space group P1 with 11 atoms in the primitive cell, and ended within 0.03 Å of the higher symmetry of space group Cm."]}, "run_times": {"this_property": ["r²SCAN single point with electric field gradients (11 atoms, 896 k-points): 4.6 min on 16 vCPUs (Intel Xeon).", "r²SCAN single point with electric field gradients on a coarser k-mesh as a check (11 atoms, 432 k-points): 70 s on 4 vCPUs (Intel Xeon).", "r²SCAN single point (11 atoms, 432 k-points): 42 s on 16 vCPUs (AMD EPYC).", "Together these used 90 vCPU-minutes."]}}